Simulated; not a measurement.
{"formula": "AgCd2AlO4", "space_group": "I-42m", "property": "point defect", "of": {"defect": "In on Cd's site"}, "method": {"name": "DD-RSH-CAM supercell at one k-point, with the atoms held where r²SCAN left them after a search in PBEsol, and corrected for its size", "program": "VASP 6.6.1, with our DFT code for the band gap and the permittivities, and pydefect 0.10.1 for the correction", "known_error": "Seventeen donors' levels were 0.19 eV from measured ones on average, but the six deeper than 0.1 eV were 0.4 off and the worst 1.7."}, "notes": ["Charges from +1 to −1 were calculated, in a supercell of 64 atoms whose images lie 10.2 Å apart. There, at one mean-value k-point, away from Γ, VASP relaxed ten defect structures with PBEsol, and then, with r²SCAN, the best at each charge that the defect held. A relaxation stops, often at its first step in the second functional, once it is predicted to gain under 4 meV more in the first or 8 meV in the second, and that gain is counted. One that runs out of steps may have up to 50 meV left. The size correction (after Kumagai and Oba) uses a static permittivity of 9.7 to 19.1 by axis.", "Only the nearest neighbours are listed, so longer bonds may be left out.", "The remaining notes are on the crystal's structure and ground state.", "r²SCAN puts Cu's and Ag's filled d levels too high, so such a compound's gap is typically 0.8 to 1.5 eV too narrow, and can close."], "caution": "Some of these results are doubtful; see the notes after them.", "structure": {"cell": {"a": 5.116, "c": 8.756}, "sites": [["Ag", "2a", 0, 0, 0], ["Cd", "4d", 0, 0.5, 0.25], ["Al", "2b", 0, 0, 0.5], ["O", "8i", 0.2011, 0.2011, 0.3854]], "relaxed_in": "r²SCAN", "starting_structure": "a calculated one from the Alexandria database"}, "values": {"host_band_gap_eV": 2.46, "stable_charges": [1, 0], "transition_levels": [{"charges": "+1/0", "above_valence_band_eV": 2.44, "below_conduction_band_eV": 0.02, "kind": "shallow donor"}]}, "ground_state": {"method": "r²SCAN", "program": "our DFT code", "energy_above_hull_meV_per_atom": 93, "magnetic_order": "none"}, "notes_on_the_results": {"notes": ["VASP then ran DD-RSH-CAM on two of the defect's structures and on the perfect cell, with the atoms held. Those are the states that were stable in r²SCAN or might become so, and the hybrid hasn't tested any other charge. The valence-band top is the perfect cell's highest level, moved by r²SCAN's step from its k-point to the true top, and the gap of 2.5 eV is DD-RSH-CAM's by our DFT code. DD-RSH-CAM's share of exact exchange falls from 100% at short range to 21% at long range, which is the inverse of the crystal's electronic permittivity, and is half way between at 0.4 Å.", "As the Fermi level rises through the gap, the defect's charge goes from +1 to 0. (+1/0) is shallow: no deeper state of its electron was found, and a hydrogen-like model with a calculated band mass of 0.24 free-electron masses binds it by roughly 0.022 eV. No negative state was found to be stable in the gap.", "Counting from the valence-band top, the study from r²SCAN's energies, in HSE06's gap of 1.4 eV, has (+1/0) shallow, about 0.022 eV from the conduction-band bottom by a hydrogen-like model.", "At a charge of +1, it has 4 O at 2.07 Å, where Cd had 4 O at 2.19 Å.", "In DD-RSH-CAM some of the charge is in a band at a charge of 0, so that state is left out.", "At a charge of −1 the extra electrons spread widely from each of the search's usual starting structures that settled in PBEsol, whose conduction band lies too low. So four distorted starting structures were relaxed again at a k-point where that band lies 0.90 eV higher. None gave a settled structure with those electrons localised in the gap. A DX centre isn't ruled out.", "These further numbers aren't settled. A state at a charge of 0 isn't counted, since some of the charge is in a band. If it is counted, then by DD-RSH-CAM's own states, at +1 and 0, (+1/0) lies 0.40 eV inside the conduction band. The energy of so spread an electron depends on the cell. At its one k-point, the perfect crystal's lowest empty level lies 0.82 eV above the conduction-band bottom, and the electron gains up to 0.39 eV by exchange with itself.", "A shallow level's depth isn't the hybrid's own, since the model takes its mass and permittivity from the study in r²SCAN. In our tests on nine oxides of Zn, Cd or main-group metals, DD-RSH-CAM's gap was always wider than the measured one, by 0.7 eV on average. So this gap may be too wide, and levels may lie nearer one edge or both than is given."]}, "run_times": {"this_property": ["Our DFT code, r²SCAN DFPT permittivity and Born charges with their ground state (8 atoms, 300 k-points, 9×9×9 k-mesh for the density and further k-points of its own for the field's response): 65 s on 16 vCPUs (AMD EPYC).", "Our DFT code, RPA@r²SCAN dielectric matrix at one q-point with its ground state (8 atoms, 9 k-points, 1,028 empty bands, 150 eV screening cutoff): 25 s on 16 vCPUs (AMD EPYC).", "Our DFT code, DD-RSH-CAM single point (8 atoms, 147 k-points): 23 min on 16 vCPUs (AMD EPYC).", "Our DFT code, DD-RSH-CAM's screened stand-in single point with band energies (8 atoms, 147 k-points, bands at 2 k-points): 17 min on 16 vCPUs (AMD EPYC).", "Our DFT code, r²SCAN single point (8 atoms, 75 k-points): 6 s on 4 vCPUs (AMD EPYC).", "Our DFT code, HSE06 single point with band energies (8 atoms, 147 k-points, bands at 2 k-points): 8.9 min on 16 vCPUs (AMD EPYC).", "Our DFT code, r²SCAN single point with band energies (8 atoms, 6×6×6 k-mesh, bands at 4 k-points): 7 s on 4 vCPUs (AMD EPYC).", "Our DFT code, r²SCAN DFPT Γ-point phonons, permittivity and Born charges with their ground state (8 atoms, 300 k-points, 9×9×9 k-mesh for the density and further k-points of its own for the field's response): 67 s on 16 vCPUs (AMD EPYC).", "Our DFT code, r²SCAN DFPT Γ-point phonons with their ground state (8 atoms, 12×12×12 k-mesh): 79 s on 16 vCPUs (AMD EPYC).", "pydefect, finite-size charge corrections, 10 runs: 2 s each on 4 vCPUs (AMD EPYC), summing to 20 s.", "Its runs, timed or not, include those on the perfect crystal, and the semilocal search for the defect's structures."]}}